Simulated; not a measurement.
{"formula": "Li3Ni3IO8", "space_group": "R-3m", "property": "Bader charges", "method": {"name": "r²SCAN+U (U = 2.4 eV on Ni), with Bader's analysis of the density", "program": "our DFT code", "known_error": "In our tests on over 100 crystals, our DFT code's and VASP's mean charges of an element differed by 0.01 e in the median, and by about 0.3 e at most, in perchlorates, where our DFT code's match a calculation with all the electrons."}, "notes": ["Sites are numbered by element in the order of the structure's list, and are given only where an element's atoms differ by 0.05 e or more.", "A Bader charge is not an oxidation state: in a salt it's usually smaller, and in an alloy it also counts how the atoms share the space.", "Our own script averages the atoms' charges, and gives any maximum of the density on a bond between two like atoms of a non-metal or metalloid to those atoms.", "The values leave out spin–orbit coupling.", "The remaining notes are on the crystal's structure and ground state.", "In our tests on oxides of divalent Mn or Ni, the gap in r²SCAN with a U was mostly too narrow, by up to 1.8 eV.", "r²SCAN+U can choose the wrong magnetic order, or give one to a crystal that really has none."], "caution": "The crystal's structure or ground state is in some doubt; see the notes after the results.", "structure": {"cell": {"a": 6.016, "c": 14.534}, "sites": [["Li", "9d", 0.5, 0, 0.5], ["Ni", "9e", 0.5, 0, 0], ["I", "3a", 0, 0, 0], ["O", "6c", 0, 0, 0.2612], ["O", "18h", 0.1481, 0.8519, 0.0746]], "relaxed_in": "r²SCAN+U (U = 2.4 eV on Ni)", "starting_structure": "a calculated one from the Alexandria database"}, "values": {"mean_charges_e": {"Li": 0.91, "Ni": 1.3, "I": 3.57, "O": -1.27}, "charges_of_unlike_sites_e": {"O1": -1.38, "O2": -1.24}, "mean_basin_volumes_Å3": {"Li": 3.1, "Ni": 9.2, "I": 8.2, "O": 13.3}}, "ground_state": {"method": "r²SCAN+U", "program": "our DFT code", "energy_above_hull_meV_per_atom": 55, "magnetic_order": "antiferromagnetic", "kind_of_order_is_decided_in_this_method": false}, "notes_on_the_results": {"notes": ["The remaining notes are on the crystal's structure and ground state.", "The magnetic order is undecided, since the lowest states are too close to rank with confidence.", "The gap depends on the order: in r²SCAN+U and on the same k-points, another state, with a net moment of 6.0 μB per formula unit, has a gap that is 0.12 eV narrower."]}, "run_times": {"this_property": ["Our DFT code, r²SCAN+U single point with Bader charges (30 atoms, 200 k-points, spin-polarised): 49 s on 16 vCPUs (Intel Xeon)."]}}